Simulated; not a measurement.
{"formula": "CsGdHgSe3", "space_group": "Cmcm", "property": "electric field gradients and quadrupole couplings", "method": {"name": "r²SCAN+rVV10", "program": "dft", "known_error": "These runs use the DFT code's usual PAW data, as the ground state did."}, "notes": ["The gradients are for atoms at rest. Vzz is the tensor's principal value of largest size. A coupling is the size of eQVzz/h, for the isotope's tabulated quadrupole moment Q (Stone, IAEA, INDC(NDS)-0833, 2021). A site's number counts its element's sites in the structure's order.", "Spin–orbit coupling is left out, which can move the gradients at and beside Gd and Hg. In our tests it moved some heavy elements' by next to nothing, and Bi's in Bi₂Se₃ by over half.", "The gradient at Gd is less sure than the known error says: in our tests on three metals, Gd's was 0.4 to 1.6 times the measured one.", "We haven't compared a gradient at Hg with measurement, so the known error doesn't cover it.", "The gradients are those of the magnetic state, whose order, uneven filling of the orbitals or slight distortion can give a site a gradient or an asymmetry that the structure's symmetry forbids. Where it makes a site's atoms differ, the largest is given. An NQR line leaves out the hyperfine field of that order, which would split it.", "The remaining notes are on the crystal's structure and ground state.", "The gap in r²SCAN+rVV10 is typically 20 to 30% too narrow, by our tests.", "r²SCAN+rVV10 can choose the wrong magnetic order, or give one to a crystal that really has none."], "values": {"sites": {"Cs": {"Vzz_1e21_V_per_m2": 5.11, "asymmetry": 0.02, "isotope": "133Cs", "quadrupole_coupling_size_MHz": 0.423, "highest_NQR_line_MHz": 0.091}, "Gd": {"Vzz_1e21_V_per_m2": 7.25, "asymmetry": 0.18, "isotope": "155Gd", "quadrupole_coupling_size_MHz": 223, "highest_NQR_line_MHz": 112}, "Hg": {"Vzz_1e21_V_per_m2": -19.0, "asymmetry": 0.27, "Vzz_axis": "along c", "isotope": "201Hg", "quadrupole_coupling_size_MHz": 178, "highest_NQR_line_MHz": 89.9}, "Se1": {"Vzz_1e21_V_per_m2": -13.5, "asymmetry": 0.65}, "Se2": {"Vzz_1e21_V_per_m2": 26.2, "asymmetry": 0.07}}}, "structure": {"cell": {"a": 4.27, "b": 15.812, "c": 11.096}, "sites": [["Cs", "4c", 0, 0.2564, 0.25], ["Gd", "4a", 0, 0, 0], ["Hg", "4c", 0, 0.5479, 0.25], ["Se", "4c", 0, 0.9395, 0.25], ["Se", "8f", 0, 0.3768, 0.5421]], "relaxed_in": "r²SCAN+rVV10", "starting_structure": "a measured one from the Crystallography Open Database"}, "ground_state": {"method": "r²SCAN+rVV10", "program": "dft", "energy_above_hull_meV_per_atom": 0, "magnetic_order": "antiferromagnetic"}, "run_times": {"this_property": ["r²SCAN+rVV10 single point with electric field gradients (24 atoms, 72 k-points, spin-polarised): 46 s on 16 vCPUs (AMD EPYC)."]}}